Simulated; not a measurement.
{"step": "SiH4* + Cl* → SiH3* + HCl*", "covered_by": "Cl*, 6 in the cell, or 4.8 a nm²", "face": "tetragonal MoSi₂(112)", "about": "Part of a network of reactions for the thermal atomic layer deposition of MoSi2 on itself. The slab was cut from the crystal at rev-vdW-DF2's lattice (a = 3.215, c = 7.867 Å), and is 8.3 Å thick, with its lowest 57% of atoms held and Si outermost. In rev-vdW-DF2 it had the lowest surface energy of 19 endings of 9 low-index faces that aren't polar, each in its smallest cell, at chemical potentials midway between those of the film's equilibria with its two neighbouring solids. In rev-vdW-DF2's tests of this slab with Cl, CO and an adatom, a finer k-mesh than the energies' moved an energy of adsorption by up to 0.02 eV (1.8%), a wider cell (where the site was the same) by 0.03 eV (2.3%), and more held layers by 0.09 eV (7.4%), where the percentages are of those energies' mean size. Its outer atoms shift off their symmetric places, in patterns that lie within 0.02 eV a cell of one another. The film is taken to be this form of the crystal, though it may grow in another, or be amorphous.", "method": "Plane-wave PAW DFT in our DFT code. rev-vdW-DF2 made the structures and vibrations, from starts that learned potentials proposed, and r²SCAN+rVV10, optB88-vdW and RPBE are single points on those structures. optB88-vdW is close kin to rev-vdW-DF2, so their agreement shows little. RPBE has no dispersion, so it binds large fragments too weakly, to the slab and to each other. A star marks what is adsorbed. Energies are electronic, with no zero-point energy unless they say so. PET-MAD ran with D3 dispersion. The slab is Mo24Si60, with its lowest 48 atoms held, in a cell of 1.24 nm² by 25 Å, with a dipole correction. Its k-mesh is 2×2 shifted for structures and 3×3 for energies, which are extrapolated from a Gaussian smearing of 0.2 eV. Each energy had a search for lower electronic states. rev-vdW-DF2's also tested for a magnet, and the other methods have spin only where it found one. In a bond or a structure the slab's atoms are marked (s) and the layer's (l), and z is from the slab's highest atom under the layer alone. Atoms count as bonded within 1.22 times the sum of their covalent radii plus 0.1 Å, and hollows of different stacking aren't told apart. Wavenumbers are with the slab held still, so by the reduced mass the stretch of a bond to one of its atoms is too low, by up to about half where that atom is much the lighter. The layer is held still too, so the stretch of a heavy atom's bond to one of its light atoms can be several times too low. The layer's copies are spectators, and whatever the equation names is added to them. Every structure has that same count, which stay whole on the slab but are arranged anew, and its energy is taken against the layer alone, as its own search arranged it, which needn't be the lowest way. What is added can squeeze the spectators into the rest of a small cell, which can cost more than on a wide face at this coverage. Only a metal atom that is added, bare or in a complex, may bond to spectators, and not if one of its ligands is their like. Any other bond to one counts as another species, and so as another step. Whether such a layer would form, or last at a process's temperature, isn't tested here. Each reactant and product is at its lowest found, in a cell of its own with the whole layer. But SiH4* was sought by landing the free molecule, so a lower form may lie behind a barrier. A path may pass through such a form, and the values still count from the given one.", "the_layer_alone_in_rev-vdW-DF2": {"copies_by_their_bonds": {"Cl to 1 Si": 6}}, "search": "The learned potential PET-MAD began 18 scans and 40 guesses with the bonds half made, tried tops in 112 further arrangements of the spectators, and refined the lowest. DFT tried 3 of its lowest paths, and a lower one may exist. Moves between sites, of the spectators too, are taken to be faster than the step.", "known_errors": ["Against 15 barriers of small molecules on Ru, Rh, Ir and NiAl, derived from measurements (three are those of functionals that match molecular beams, one of them RPBE), the mean absolute error was 0.41 eV (46% of the mean size) in rev-vdW-DF2, 0.50 (55%) in r²SCAN+rVV10, 0.35 (39%) in optB88-vdW and 0.16 (18%) in RPBE. On average rev-vdW-DF2 put the 7 from the gas 0.56 eV (77%) too low, the 5 splittings on the surface 0.29 eV (31%) too low and the 3 recombinations 0.28 eV (22%) too high. In rev-vdW-DF2, 29 differences between them of over 0.2 eV (0.87 on average) were 58% off, and 86% had the right sign. So rev-vdW-DF2 missed our pass mark (0.2 eV and 25%, with differences under 50% off and 85% right in sign). RPBE met it. Trends between faces are barely tested. No measured case had a halogen, a precursor or a large ligand, or was on Mo or a silicide.", "That check is of clean faces. Among spectators only two values were checked, water's binding among O on Ru and CO's barrier to burning among O on Rh (with 0.44 of a layer, against the measured 0.5), and the mean absolute error was 0.18 eV (20% of the mean size) in rev-vdW-DF2, 0.33 (37%) in r²SCAN+rVV10, 0.18 (21%) in optB88-vdW and 0.27 (30%) in RPBE. These are too few for a pass.", "A lower arrangement may exist. A fragment that is no step's reactant has seldom had such a start.", "Of 161 random states and tops on covered faces, a search twice as long from another seed found one lower by over 0.1 eV for 29 (18%), by 1.12 eV at most, and only a higher one for 25. It found one for 1 of the 2 that had none.", "In 14 random cases with no spin in the narrower cells, VASP's r²SCAN+rVV10 gave the saddles' heights over their two ends within 0.008 eV of this program's on average (1.0% of their mean size), and 0.04 eV at worst."], "outcome": "The top is a saddle that was converged on DFT's forces, with a negative curvature along its mode. DFT relaxations from its two sides gave the structures before and after it. Those could stop at 0.05 eV/Å, so either may be a shelf and no true minimum.", "top_above_the_reactants_eV": {"covered": {"rev-vdW-DF2": 1.4, "r²SCAN+rVV10": 1.5, "optB88-vdW": 1.5, "RPBE": 1.7, "range": "0.30 eV, 20% of their mean size (0.10 eV without RPBE)"}, "clean": {"rev-vdW-DF2": 1.46, "r²SCAN+rVV10": 1.52, "optB88-vdW": 1.56, "RPBE": 1.65}}, "top_above_the_products_eV": {"covered": {"rev-vdW-DF2": 0.81, "r²SCAN+rVV10": 0.87, "optB88-vdW": 0.86, "RPBE": 0.95, "range": "0.14 eV, 16% of their mean size (0.06 eV without RPBE)"}, "clean": {"rev-vdW-DF2": 0.78, "r²SCAN+rVV10": 0.83, "optB88-vdW": 0.83, "RPBE": 1.0}}, "reaction_energy_eV": {"covered": {"rev-vdW-DF2": 0.59, "r²SCAN+rVV10": 0.63, "optB88-vdW": 0.64, "RPBE": 0.75, "range": "0.16 eV, 25% of their mean size (0.05 eV without RPBE)", "signs": "agree"}, "clean": {"rev-vdW-DF2": 0.67, "r²SCAN+rVV10": 0.69, "optB88-vdW": 0.73, "RPBE": 0.65}}, "rise_of_the_top_from_the_clean_face_eV": {"rev-vdW-DF2": 0.57, "r²SCAN+rVV10": 0.58, "optB88-vdW": 0.49, "RPBE": 1.19, "range": "0.70 eV, 99% of their mean size (0.09 eV without RPBE)", "signs": "agree"}, "rates": {"about": "By transition-state theory, at kT/h over the highest in free energy of the top and the two sides, with no tunnelling, diffusion or count of equivalent paths. Where two fragments meet, a constant is per site, and is to be multiplied by both coverages. The adsorbate's atoms vibrate harmonically on a rigid slab, with imaginary modes and those under 50 cm⁻¹ raised to that, which understates the entropy of what is loosely bound. They leave out the layer's own vibrations and the entropy of its arrangements.", "°C": [200, 300, 400], "forward": {"rev-vdW-DF2_zero_point_change_to_the_top_eV": -0.1, "rev-vdW-DF2_prefactor_over_the_top_at_300_°C_per_s": "8.2e+11", "log10_rate_constant_per_s": {"rev-vdW-DF2": [-1.9, 0.5, 2.2], "r²SCAN+rVV10": [-3.0, -0.3, 1.5], "optB88-vdW": [-3.0, -0.4, 1.5], "RPBE": [-5.2, -2.2, 0.0], "range": [3.3, 2.7, 2.2], "range_without_RPBE": [1.1, 0.9, 0.7]}}, "backward": {"rev-vdW-DF2_zero_point_change_to_the_top_eV": -0.08, "rev-vdW-DF2_prefactor_over_the_top_at_300_°C_per_s": "7.4e+11", "log10_rate_constant_per_s": {"rev-vdW-DF2": [4.1, 5.4, 6.4], "r²SCAN+rVV10": [3.5, 5.0, 6.0], "optB88-vdW": [3.6, 5.0, 6.1], "RPBE": [2.6, 4.2, 5.4], "range": [1.5, 1.2, 1.0], "range_without_RPBE": [0.6, 0.4, 0.4]}}}, "in_rev-vdW-DF2": {"apart": {"SiH4*": "it lies clear of the slab", "Cl*": "Cl to 1 Si", "HCl*": "no bond to the slab", "SiH3*": "Si to 1 Si"}, "along_the_path": {"before": {"eV_against_the_top_on_the_structures_mesh": -0.72, "parting_Si1–H4_Å": 1.53, "forming_H4–Cl6_Å": 3.07, "bonded": "Cl to 1 Si"}, "top": {"eV_against_the_top_on_the_structures_mesh": 0.0, "parting_Si1–H4_Å": 1.81, "forming_H4–Cl6_Å": 1.68, "bonded": "Si to 1 Si; Cl to 1 Si"}, "after": {"eV_against_the_top_on_the_structures_mesh": -0.8, "parting_Si1–H4_Å": 3.81, "forming_H4–Cl6_Å": 1.31, "bonded": "Si to 1 Si"}}, "at_the_top": {"bonds_to_the_slab_Å": {"Si1–Si(s)": [2.53], "Cl6–Si(s)": [2.58]}, "own_bonds_Å": {"Si1–H2": 1.49, "Si1–H3": 1.49, "Si1–H4": 1.81, "Si1–H5": 1.5, "H4–Cl6": 1.68}, "bader_charge_e": -0.27, "bader_charges_e": {"Si1": 2.15, "H2": -0.61, "H3": -0.62, "H4": -0.09, "H5": -0.62, "Cl6": -0.48}, "work_function_eV": {"the_layer_alone": 5.84, "with_it": 5.45}, "wavenumbers_cm-1": "798i 56 67 94 142 203 217 236 446 458 711 812 881 907 1075 2130 2159 2196", "to_the_nearest_spectators_Å": ["Cl6–Cl(l) 3.52", "Cl6–Cl(l) 3.70", "Cl6–Cl(l) 3.72"], "structure_Å": "Si1 0.00 0.00 2.35; H2 -0.53 -0.99 3.34; H3 -0.09 1.41 2.82; H4 -1.65 0.02 1.60; H5 1.40 -0.36 1.96; Cl6 -3.22 0.38 2.05; Si(s) -0.67 -0.11 -0.09; Si(s) -3.20 0.63 -0.52; Cl(l) -5.69 2.83 2.60; Cl(l) -4.00 -3.23 2.08; Cl(l) -3.16 3.96 1.00"}}, "notes_on_the_results": {"doubts": ["Cl*, with the layer, moves an atom of the slab by about 1.36 Å, so it doesn't simply lie on the face as that was cut.", "SiH3*, with the layer, moves an atom of the slab by about 1.36 Å, so it doesn't simply lie on the face as that was cut.", "The top, with the layer, moves an atom of the slab by about 1.58 Å, so it doesn't simply lie on the face as that was cut."]}, "run_times": ["a search for a fragment's layers with the learned potential PET-MAD (102 atoms): 1,778 s on 16 vCPUs (AMD EPYC).", "anneals by molecular dynamics, and relaxations with a learned potential, and not DFT (90 atoms): 94 s on one shared H100.", "relaxations with a learned potential, and not DFT (90 atoms): 1 s on one shared H100.", "rev-vdW-DF2 relaxation of a slab in our DFT code, 5 runs (90 atoms): 42 to 78 s each on 16 vCPUs (AMD EPYC).", "rev-vdW-DF2 single point on a slab in our DFT code, with a search for lower electronic states, 3 runs (90 to 96 atoms): 78 to 236 s each on 16 vCPUs (AMD EPYC).", "a search for a fragment's poses with the learned potential PET-MAD (89 atoms): 135 s on 16 vCPUs (AMD EPYC).", "a search for a step's saddles with the learned potential PET-MAD, 2 runs (90 to 96 atoms): 2,257 to 2,365 s each on 16 vCPUs (AMD EPYC).", "a search for a fragment's poses among spectators with the learned potential PET-MAD (95 atoms): 304 s on 16 vCPUs (AMD EPYC).", "rev-vdW-DF2 search for a saddle and its ends in our DFT code, with the learned potential PET-MAD choosing the steps (96 atoms): 1,406 s on 16 vCPUs (Intel Xeon).", "r²SCAN+rVV10 single point on a slab in our DFT code, with a search for lower electronic states, 2 runs (90 to 96 atoms): 88 to 127 s each on 16 vCPUs (AMD EPYC, Intel Xeon).", "optB88-vdW single point on a slab in our DFT code, with a search for lower electronic states, 2 runs (90 to 96 atoms): 33 to 112 s each on 16 vCPUs (AMD EPYC, Intel Xeon).", "RPBE single point on a slab in our DFT code, with a search for lower electronic states, 2 runs (90 to 96 atoms): 20 to 35 s each on 16 vCPUs (AMD EPYC).", "rev-vdW-DF2 force constants of an adsorbate by finite differences in our DFT code (96 atoms): 538 s on 16 vCPUs (Intel Xeon)."]}